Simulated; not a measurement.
{"formula": "Cm3AsS2", "space_group": "Immm", "property": "relaxed structure and formation energy", "method": {"name": "r²SCAN", "program": "dft", "known_error": "On compounds of Pa to Cm in our tests, with or without rVV10, it missed over 50 measured formation enthalpies by 0.07 to 0.08 eV per atom and 147 volumes by 2.2% on average."}, "notes": ["DFT took every step of the relaxation. No distortion of lower symmetry was looked for, except any that an order of spins or orbitals brings, so the crystal may be unstable against one.", "The values with spin–orbit coupling rest on a further run, with no atom moved and the spins started along c. All the others leave it out. With Pa to Cm we haven't tested the coupling's effect on the formation energy against measurement, and it can differ much between functionals and between programs.", "The hull is built from a list of measured and predicted phases of these elements, in the same method. Most of those were relaxed by a learned potential and then loosely by DFT, which in a few left the potential's cell as it was.", "In our tests the cohesive energies of Th to Cm missed by up to 1 eV per atom.", "The density takes Cm's mass number as 247.", "The states at the Fermi level are averaged over about 0.1 eV.", "A label such as Cm1 counts that element's sites, in the structure's order.", "Nearly all the compounds of Cm from which the hull is built are copies of like elements' compounds, so a missing competing phase is likelier than usual.", "Curium has no stable isotope, so this crystal is radioactive.", "r²SCAN can choose the wrong magnetic order in a metal."], "caution": "Some of these results are doubtful; see the notes after them.", "values": {"formation_energy_eV_per_atom": -1.987, "energy_above_hull_meV_per_atom": 0, "cohesive_energy_eV_per_atom": 5.34, "band_gap_eV": 0.0, "states_at_fermi_level_per_eV_per_atom": 0.44, "unenhanced_sommerfeld_coefficient_mJ_per_K2_per_mol_of_atoms": 1.04, "density_g_per_cm3": 10.3, "volume_Å3_per_atom": 23.66, "magnetic_order": "antiferromagnetic", "kind_of_order_is_decided_in_this_method": true, "net_moment_μB_per_formula_unit": 0.0, "formation_energy_with_spin_orbit_eV_per_atom": -1.962, "band_gap_with_spin_orbit_eV": 0.0, "states_at_fermi_level_with_spin_orbit_per_eV_per_atom": 0.45, "dimensions_of_bonding": 3, "is_polar": false, "nearest_neighbours_Å": {"Cm–S": 2.86, "Cm–As": 2.87}, "neighbours": {"Cm1": "4 S at 2.86 Å and 2 As at 2.87 Å [CmS₄As₂ octahedron]", "Cm2": "4 S (2 at 2.86 and 2 at 2.87 Å) and 2 As at 2.89 Å [CmS₄As₂ octahedron]", "As": "6 Cm (2 at 2.87 and 4 at 2.89 Å)", "S": "6 Cm (4 at 2.86 and 2 at 2.87 Å)"}, "lowest_mixture_of_other_formulas": [{"formula": "Cm5AsS4", "space_group": "I4/m", "share_of_atoms": 0.556, "formation_energy_eV_per_atom": -2.051, "structure_is_by_analogy": true}, {"formula": "Cm2AsS", "space_group": "I4_1/amd", "share_of_atoms": 0.444, "formation_energy_eV_per_atom": -1.908, "structure_is_by_analogy": true}], "energy_above_that_mixture_meV_per_atom": 0}, "structure": {"cell": {"a": 4.079, "b": 5.744, "c": 12.118}, "sites": [["Cm", "2a", 0, 0, 0], ["Cm", "4i", 0, 0, 0.3312], ["As", "2d", 0.5, 0, 0.5], ["S", "4j", 0.5, 0, 0.1658]], "relaxed_in": "r²SCAN", "before_relaxation": {"source": "a guess, made by putting other elements into another crystal's structure, with its cell estimated from like compounds, by learned potentials and a fit to DFT's volumes", "space_group": "Immm", "cell": {"a": 4.054, "b": 5.733, "c": 12.183}, "sites": [["Cm", "2a", 0, 0, 0], ["Cm", "4i", 0, 0, 0.3317], ["As", "2d", 0.5, 0, 0.5], ["S", "4j", 0.5, 0, 0.1659]]}}, "notes_on_the_results": {"notes": ["Through its 2 As and 4 S, each Cm shares edges with 12 Cm, and corners with 6 Cm (Cm–S/As–Cm 179 to 180°).", "The formation energy is relative to antiferromagnetic distorted double hcp Cm, black As (not its usual form) and orthorhombic S₈.", "Another structure of this formula, one built by analogy with a form of Pu₃AsS₂, in space group C2/c, is level with the crystal, and has nearly the same volume.", "The relaxed crystal is itself among the listed phases, one built by analogy with a form of Sm₃AsS₂.", "In its magnetic order, a distortion strains the crystal by up to 0.3%, which is averaged out in the structure that is given."]}, "run_times": {"relaxation_and_ground_state": ["r²SCAN single point, 8 runs (spin-polarised): from 21 s (6 atoms, 64 k-points) to 94 s (6 atoms, 576 k-points) on 4 vCPUs (Intel Xeon), summing to 7.5 min.", "r²SCAN single point, 8 runs (12 atoms, spin-polarised): from 13 s (144 k-points, light settings) to 41 s (288 k-points) on 16 vCPUs (Intel Xeon), summing to 3.6 min.", "r²SCAN relaxation, 2 runs (spin-polarised, 4 steps): 43 s (6 atoms, 243 k-points) and 83 s (12 atoms, 135 k-points) on 16 vCPUs (Intel Xeon).", "r²SCAN single point with band energies (12 atoms, 288 k-points, bands at 230 k-points, spin-polarised): 84 s on 16 vCPUs (Intel Xeon).", "r²SCAN single point with density of states (12 atoms, 4×4×4 k-mesh, 8×8×8 k-mesh for the density of states, spin-polarised): 38 s on 16 vCPUs (Intel Xeon).", "r²SCAN+SOC single point with density of states (12 atoms, 4×4×4 k-mesh, 8×8×8 k-mesh for the density of states): 10 min on 16 vCPUs (Intel Xeon).", "Together these used 5.2 vCPU-hours."]}}